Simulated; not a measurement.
{"formula": "SmMgIn", "space_group": "P-62m", "property": "Seebeck coefficient against doping and temperature", "of": {"carriers": "electrons"}, "method": {"name": "Boltzmann equation at a constant relaxation time, on r²SCAN's bands with spin–orbit coupling", "program": "VASP 6.6.1 and BoltzTraP2 26.3.1", "known_error": "In our tests on six undoped semimetals at 300 K, it had the wrong sign in four, and missed the measured coefficients by 9 to 177 μV/K. In later tests with our DFT code on ScAs and WSi₂, whose bands overlap by over 1 eV, it had the right signs, and missed their small coefficients by up to 7 μV/K. Our only test on a doped crystal whose bands overlap by over 0.1 eV in r²SCAN was Cu₃SbSe₄, which is really a semiconductor, and there it missed measured coefficients by up to 340 μV/K."}, "notes": ["The bands are VASP's, with its own PAW files, since our DFT code can't give spin–orbit coupling with the PAW files that we made to hold 4f in the core. So their gap without the coupling can differ from the ground state's.", "BoltzTraP2 interpolated the bands from 585 k-points that symmetry leaves distinct, and misses further points near the edges by about 2 meV.", "Each mass is that of one parabolic band with as many electrons and the same conductivity or Seebeck coefficient. Those are of the electrons alone, and count the undoped crystal's own among them.", "The values without an axis are for grains of all orientations side by side.", "While one sign of carrier conducts, the coefficient depends on how the relaxation time changes with energy, and not on its length. The second set of values has scattering in proportion to the density of states, which in doped crystals missed measurements by more, nearly always falling short, and sometimes had the wrong sign. Among undoped semimetals it had the measured sign in CoSi, NbP, NbAs, TaAs and ScAs, but on r²SCAN's bands not in Fe₂VAl.", "Doping only moves the Fermi level in the static crystal's bands, which is crude at 10²¹ per cm³. Phonon drag and polarons are left out, and whether the crystal can be so doped or so heated isn't calculated.", "The remaining notes are on the crystal's structure and ground state.", "Sm is calculated as trivalent, with its 4f electrons held in the core, so their moment and levels are left out. Its PAW file is pslibrary's, regenerated with an added f projector that was set by agreement with VASP."], "caution": "Some of these results are doubtful; see the notes after them.", "structure": {"cell": {"a": 7.62, "c": 4.721}, "sites": [["Sm", "3f", 0.4319, 0, 0], ["Mg", "3g", 0.7588, 0, 0.5], ["In", "1a", 0, 0, 0], ["In", "2d", "1/3", "2/3", 0.5]], "relaxed_in": "r²SCAN", "starting_structure": "a measured one from the Crystallography Open Database"}, "values": {"net_doping_per_cm3": [1e+18, 1e+19, 1e+20, 1e+21], "seebeck_coefficient_microvolt_per_K": {"300 K": [-15, -15, -15, -22], "600 K": [-26, -26, -28, -40], "900 K": [-24, -24, -29, -49]}, "seebeck_coefficient_with_scattering_by_density_of_states_microvolt_per_K": {"300 K": [12, 13, 14, 23], "600 K": [15, 15, 18, 33], "900 K": [13, 13, 16, 34]}, "seebeck_coefficient_by_axis_microvolt_per_K": {"a": {"300 K": [2, 2, 2, -52], "600 K": [-11, -11, -17, -74], "900 K": [-24, -24, -31, -78]}, "c": {"300 K": [-26, -25, -24, -7], "600 K": [-35, -35, -35, -18], "900 K": [-24, -24, -27, -28]}}, "conductivity_over_relaxation_time_1e18_per_ohm_m_s": {"300 K": [41, 41, 43, 58], "600 K": [41, 42, 43, 57], "900 K": [44, 44, 45, 57]}, "conductivity_over_relaxation_time_by_axis_1e18_per_ohm_m_s": {"a": {"300 K": [23, 23, 23, 30], "600 K": [24, 24, 24, 34], "900 K": [27, 27, 27, 36]}, "c": {"300 K": [78, 78, 83, 110], "600 K": [76, 77, 80, 100], "900 K": [79, 79, 81, 98]}}, "undoped_seebeck_coefficient_microvolt_per_K": {"300 K": -15, "600 K": -26, "900 K": -24}, "undoped_seebeck_coefficient_with_scattering_by_density_of_states_microvolt_per_K": {"300 K": 12, "600 K": 15, "900 K": 12}, "undoped_seebeck_coefficient_by_axis_microvolt_per_K": {"a": {"300 K": 2, "600 K": -11, "900 K": -23}, "c": {"300 K": -26, "600 K": -35, "900 K": -24}}, "undoped_conductivity_over_relaxation_time_1e18_per_ohm_m_s": {"300 K": 41, "600 K": 41, "900 K": 44}, "undoped_conductivity_over_relaxation_time_by_axis_1e18_per_ohm_m_s": {"a": {"300 K": 23, "600 K": 24, "900 K": 27}, "c": {"300 K": 78, "600 K": 76, "900 K": 79}}, "undoped_carriers_of_each_sign_per_cm3": {"300 K": 2.4e+20, "600 K": 2.9e+20, "900 K": 3.9e+20}, "fermi_level_above_the_conduction_band_bottom_eV": {"300 K": [0.15, 0.15, 0.17, 0.3], "600 K": [0.14, 0.14, 0.16, 0.28], "900 K": [0.12, 0.12, 0.14, 0.25]}, "conductivity_mass_in_electron_masses": {"300 K": [0.29, 0.29, 0.33, 0.62], "600 K": [0.38, 0.38, 0.41, 0.66], "900 K": [0.51, 0.51, 0.53, 0.74]}, "seebeck_mass_in_electron_masses": {"300 K": [0.66, 0.67, 0.68, 1.2], "600 K": [0.83, 0.83, 0.86, 1.2], "900 K": [1.0, 1.0, 1.0, 1.3]}, "highest_power_factor_over_relaxation_time_1e10_W_per_m_K2_s": {"300 K": 2.9, "600 K": 9.2, "900 K": 14}, "doping_at_that_power_factor_per_cm3": {"300 K": 1e+21, "600 K": 1e+21, "900 K": 1e+21}, "seebeck_coefficient_at_that_power_factor_microvolt_per_K": {"300 K": -22, "600 K": -40, "900 K": -49}, "overlap_of_these_bands_eV": 0.53}, "ground_state": {"method": "r²SCAN", "program": "our DFT code", "energy_above_hull_meV_per_atom": 0, "magnetic_order_without_4f_moments": "none"}, "notes_on_the_results": {"notes": ["The undoped crystal's own electrons and holes change the coefficient by 10 μV/K or more up to 10²¹ per cm³ at 300 K, up to 10²¹ at 600 K and up to 10²¹ at 900 K, and the second set's often at heavier doping and lower temperature too. Those values hang on the overlap, and on giving electrons and holes the same relaxation time. r²SCAN can close a real gap. In our DFT code and without spin–orbit coupling, HSE06 gives these bands no gap.", "The bands have an overlap of 0.53 eV, against an overlap of 0.54 eV without spin–orbit coupling. A narrow gap or an overlap can change much with the method, and these results with it. The 4f electrons of Sm are held in the core. That leaves out their moments, which would scatter the carriers, and their levels, which may lie in the gap and trap them.", "Within 0.3 eV of their bottom, the conduction bands have minima at a point near k = (0.22, 0.18, 0) (6 valleys), at A (one valley, 0.20 eV higher), at a point near k = (0.5, 0, 0.25) (6 valleys, in one spin–orbit branch, 0.22 eV higher) and at a point near k = (0.5, 0, 0.25) (6 valleys, in one spin–orbit branch, 0.24 eV higher). Here k is in the reciprocal axes of the conventional cell. Valleys with a barrier of under 15 meV between them count as one. Where the coupling parts the spins, a valley that is named for a point may lie beside it.", "If the real crystal has a gap, even HSE06 may leave it too narrow or closed, since the structure was relaxed without one, which can move the bonds that set it.", "The undoped values hang on the overlap, and the coefficient above all on the assumption that electrons and holes have the same relaxation time. At 300, 600 and 900 K the two sets disagree even in its sign, so the bands alone don't settle it.", "The highest power factor is sought among the dopings of 10¹⁷ to 10²¹ per cm³ that give the coefficient the carriers' own sign, and leave the Fermi level within 0.5 eV of the overlap. At 300, 600 and 900 K it is still rising at one of those limits. At 300, 600 and 900 K its coefficient is under 100 μV/K in size, so the carriers' own conduction of heat would leave a poor thermoelectric.", "The remaining notes are on the crystal's structure and ground state.", "Learned potentials relaxed some other structures of this formula and put them higher, and DFT didn't calculate them, so one may still be lower."]}, "run_times": {"this_property": ["VASP, r²SCAN single point, 2 runs (9 atoms): 44 s (36 k-points, light settings) and 3.1 min (243 k-points) on 4 vCPUs (AMD EPYC).", "VASP, r²SCAN single point with band energies (9 atoms, 225 k-points, bands at 267 k-points): 13 min on 16 vCPUs (AMD EPYC).", "VASP, r²SCAN+SOC single point with band energies, 4 runs (9 atoms, 324 k-points): from 33 min (bands at 25 k-points) to 77 min (bands at 243 k-points) on 16 vCPUs, summing to 3.7 h.", "BoltzTraP2, band interpolation and Boltzmann transport (9 atoms, 24 bands, 585 irreducible k-points): 22 s on 4 vCPUs (AMD EPYC).", "BoltzTraP2, band interpolation and search for valleys (9 atoms, 24 bands, 585 irreducible k-points): 16 s on 4 vCPUs (AMD EPYC).", "Together these used 62 vCPU-hours."]}}